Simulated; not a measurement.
{"formula": "Tl2SrCdCl6", "space_group": "R-3", "property": "spin–orbit splittings at the band edges", "method": {"name": "r²SCAN with spin–orbit coupling", "program": "dft", "known_error": "In our tests on 11 semiconductors with no atom heavier than tellurium, r²SCAN's split-off energies were typically 5% under the measured ones (in Carrier and Wei, arXiv:cond-mat/0403409), while its gaps are usually too narrow, and its spin splittings have had only one test against measurement (Sakano et al., arXiv:1205.3005)."}, "notes": ["The bands, and so the gap, were made self-consistent with spin–orbit coupling, with no atom moved.", "The crystal has an inversion, which with time reversal keeps every level twofold, so no band's spins are split.", "Coordinates of k are in the reciprocal axes of the conventional cell.", "The remaining notes are on the crystal's structure and ground state.", "Without spin–orbit coupling, the gap in r²SCAN+rVV10 of a halide of Tl or Pb is typically about 10% too narrow.", "With spin–orbit coupling a gap in r²SCAN+rVV10 is usually too narrow, so it needn't be nearer the real one than the gap without."], "caution": "The crystal's structure or ground state is in some doubt; see the notes after the results.", "values": {"r²SCAN_gap_without_the_coupling_eV": 4.59, "r²SCAN_gap_with_the_coupling_eV": 4.33, "valence_top_at": "zone-boundary point k = (0, 0, 1.5)", "conduction_bottom_at": "zone-boundary point k = (0, 0.5, 1)", "valence_spin_splitting_meV": 0, "valence_spin_splitting_coefficient_α_eV_Å": 0, "conduction_spin_splitting_meV": 0, "conduction_spin_splitting_coefficient_α_eV_Å": 0}, "structure": {"cell": {"a": 7.642, "c": 17.556}, "sites": [["Tl", "6c", 0, 0, 0.269], ["Sr", "3a", 0, 0, 0], ["Cd", "3b", 0, 0, 0.5], ["Cl", "18f", 0.0252, 0.426, 0.2517]], "relaxed_in": "r²SCAN+rVV10", "starting_structure": "a calculated one from the Alexandria database"}, "ground_state": {"method": "r²SCAN+rVV10", "program": "dft", "energy_above_hull_meV_per_atom": 54, "magnetic_order": "none"}, "notes_on_the_results": {"notes": ["Without the coupling, neither edge is a threefold level that lies clear of the other bands, so no split-off energy is given.", "The remaining notes are on the crystal's structure and ground state.", "The crystal's relaxation moved far from the starting structure.", "The crystal's relaxation began in space group R3 with 10 atoms in the primitive cell, and ended within 0.03 Å of the higher symmetry of space group R-3."]}, "run_times": {"this_property": ["r²SCAN single point, 2 runs (10 atoms): 13 s (50 k-points) and 23 s (5×5×5 k-mesh) on 4 vCPUs (Intel Xeon).", "r²SCAN single point with band energies, 2 runs (10 atoms, 50 k-points): 17 s (bands at 10 k-points) and 32 s (bands at 42 k-points) on 4 vCPUs (Intel Xeon).", "r²SCAN+SOC single point with band energies (10 atoms, 50 k-points, with a search for the band edges over many further k-points): 9 s on 16 vCPUs (Intel Xeon).", "Together these used 8.1 vCPU-minutes."]}}